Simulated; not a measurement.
{"formula": "Sc2Rh3Zn2", "space_group": "C2/m", "property": "Bader charges", "method": {"name": "r²SCAN, with Bader's analysis of the density", "program": "our DFT code", "known_error": "In our tests on over 100 crystals, our DFT code's and VASP's mean charges of an element differed by 0.01 e in the median, and by about 0.3 e at most, in perchlorates, where our DFT code's match a calculation with all the electrons."}, "notes": ["A Bader charge is not an oxidation state: in a salt it's usually smaller, and in an alloy it also counts how the atoms share the space.", "Our own script averages the atoms' charges, and gives any maximum of the density on a bond between two like atoms of a non-metal or metalloid to those atoms.", "Electrons between the atoms, as in an electride, count as an atom's unless the density has a maximum there."], "values": {"mean_charges_e": {"Sc": 1.58, "Rh": -1.1, "Zn": 0.08}, "mean_basin_volumes_Å3": {"Sc": 10.1, "Rh": 20.5, "Zn": 13.8}}, "structure": {"cell": {"a": 7.693, "b": 4.431, "c": 7.321, "beta": 118.86}, "sites": [["Sc", "4i", 0.2584, 0, 0.8392], ["Rh", "2a", 0, 0, 0], ["Rh", "4i", 0.4632, 0, 0.2807], ["Zn", "4i", 0.1831, 0, 0.3984]], "relaxed_in": "r²SCAN", "starting_structure": "a calculated one from the Alexandria database"}, "ground_state": {"method": "r²SCAN", "program": "our DFT code", "energy_above_hull_meV_per_atom": 91, "magnetic_order": "none"}, "run_times": {"this_property": ["Our DFT code, r²SCAN single point with Bader charges (7 atoms, 847 k-points): 8 s on 16 vCPUs (AMD EPYC)."]}}